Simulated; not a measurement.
{"formula": "NpZrS4", "space_group": "C2/m", "property": "magnetic ordering temperature, exchange couplings and magnons", "method": {"name": "r²SCAN linear response, with a classical Monte Carlo", "program": "The DFT code and UppASD 6.0.2", "known_error": "Our tests had too few crystals with such spins to give its error."}, "notes": ["These values belong to the calculated collinear order, which may well not be the real one, and another order would have others.", "The spins are turned slightly, with all the electrons free to relax, and the energy is mapped on E = −Σ J e·e over pairs of unit vectors, so a positive J favours parallel spins.", "The response is on a k-mesh of 75 points, with 132 empty bands and a smearing of 0.05 eV.", "The Curie–Weiss temperature is much rougher than an ordering temperature, and can have the wrong sign where couplings compete.", "With the same couplings, quantum spins S would have mean-field and Curie–Weiss temperatures (S + 1)/S times as large as these classical ones.", "The remaining notes are on the crystal's structure and ground state.", "A partly filled 5f shell has several states in r²SCAN, and a calculation can end in one that is up to 0.1 eV per atom above the lowest, with another gap and another ranking of the magnetic orders.", "The ground state's moments on neptunium are the spins alone, without the orbital moments that spin–orbit coupling brings. The real moments on neptunium, and their order, may be quite different, or they may vanish.", "r²SCAN puts the filled 5f levels of neptunium too high and the empty ones too low, so the real gap may be much wider than r²SCAN's.", "r²SCAN+rVV10 can choose the wrong magnetic order, or give one to a crystal that really has none."], "caution": "Some of these results are doubtful; see the notes after them.", "values": {"neel_temperature_K": null}, "structure": {"cell": {"a": 11.887, "b": 3.858, "c": 6.707, "beta": 101.37}, "sites": [["Np", "2a", 0, 0, 0], ["Zr", "2d", 0, 0.5, 0.5], ["S", "4i", 0.1187, 0, 0.3848], ["S", "4i", 0.3786, 0, 0.1404]], "relaxed_in": "r²SCAN+rVV10", "starting_structure": "a calculated one from the Alexandria database"}, "ground_state": {"method": "r²SCAN+rVV10", "program": "dft", "energy_above_hull_meV_per_atom": 109, "magnetic_order": "antiferromagnetic"}, "notes_on_the_results": {"notes": ["Because of the f moments of Np, none of the figures below is given as a value.", "In this calculation it is an insulator. Its spins are Np 2.98 μB, with what they induce around them. Spin–orbit coupling is left out, and the functional describes the f moments of Np badly, so what follows may be far from the truth.", "The chief couplings in meV, each with the first atom's number of such neighbours and how their spins lie: Np–Np +5.46 (2 at 3.86 Å, opposed), +0.05 (4 at 6.25 Å, half opposed), −0.21 (2 at 6.71 Å, parallel), −0.37 (4 at 7.74 Å, opposed).", "All of one atom's couplings add up to: Np −10.1 meV. In such a sum each counts as positive where it favours this order. The model fades them out between 7 and 14 Å, and each sum is of the faded ones, though the chief couplings are given whole. In the model, parallel spins lie 9.8 meV per spin below this order, with the structure held.", "Cooled in UppASD, the model ends in another collinear order, 11 meV per spin below this order. In that state the Np–Np pairs at 3.86 Å that are opposed in this order have a mean cosine of +1.00, and the Np–Np pairs at 6.71 Å that are parallel in this order have a mean cosine of −1.00.", "In a classical Monte Carlo (UppASD) the cooled state orders at 21 K, against 49 K in mean field. That state isn't the collinear order that was calculated. Couplings from small turns may not hold so far from the calculated order, so they suggest only that turning some spins would lower it. The Curie–Weiss temperature is +37 K for these classical spins.", "In our tests this response put near neighbours' couplings up to about 4 meV too far in favour of the order that it started from. With couplings as weak as these, that can decide whether the order is stable, and raise its temperature and its magnons' energies and speeds."]}, "run_times": {"this_property": ["r²SCAN single point (12 atoms, 48 k-points, spin-polarised, light settings): 26 s on 16 vCPUs (Intel Xeon).", "r²SCAN single point with exchange couplings (12 atoms, 75 k-points, spin-polarised): 5.7 min on 16 vCPUs (Intel Xeon).", "UppASD, classical Heisenberg Monte Carlo temperature scan with the model's ground state (2 spins and 78 couplings per cell, supercells of some thousands of spins): 36 s on 16 vCPUs (AMD EPYC).", "Together these used 1.8 vCPU-hours."]}}